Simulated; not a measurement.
{"formula": "C6H6CuIN2O", "space_group": "P2_1/c", "property": "electric field gradients and quadrupole couplings", "method": {"name": "r²SCAN+rVV10", "program": "dft", "known_error": "In our tests on 74 crystals, 83 quadrupole couplings of various elements lay typically 10% from the measured ones, and within 25% four times in five, though small ones can be far off."}, "notes": ["The gradients are for atoms at rest. Vzz is the tensor's principal value of largest size. A coupling is the size of eQVzz/h, for the isotope's tabulated quadrupole moment Q (Stone, IAEA, INDC(NDS)-0833, 2021). A site's number counts its element's sites in the structure's order.", "Spin–orbit coupling is left out, which can move the gradients at and beside I. In our tests it moved some heavy elements' by next to nothing, and Bi's in Bi₂Se₃ by over half.", "Our tests had no ²H, and no ¹⁴N in a molecule. Where water or a CH₃, NH₃ or NH₄ group turns, a measured coupling is an average, and can be far smaller.", "The remaining notes are on the crystal's structure and ground state.", "r²SCAN+rVV10 puts Cu's and Ag's filled d levels too high, so such a compound's gap is typically 0.6 to 1.1 eV too narrow, and can close."], "caution": "Some of these results are doubtful; see the notes after them.", "values": {"sites": {"Cu": {"Vzz_1e21_V_per_m2": -5.17, "asymmetry": 0.4, "Vzz_axis": "towards a neighbouring N", "isotope": "63Cu", "quadrupole_coupling_size_MHz": 27.5, "highest_NQR_line_MHz": 14.1}, "C1": {"Vzz_1e21_V_per_m2": 3.06, "asymmetry": 0.74}, "C2": {"Vzz_1e21_V_per_m2": 3.17, "asymmetry": 0.78}, "C3": {"Vzz_1e21_V_per_m2": 2.44, "asymmetry": 0.44}, "C4": {"Vzz_1e21_V_per_m2": 2.81, "asymmetry": 0.34}, "C5": {"Vzz_1e21_V_per_m2": 2.98, "asymmetry": 0.08}, "C6": {"Vzz_1e21_V_per_m2": 3.41, "asymmetry": 0.13}, "O": {"Vzz_1e21_V_per_m2": 20.6, "asymmetry": 0.68, "isotope": "17O", "quadrupole_coupling_size_MHz": 12.7, "highest_NQR_line_MHz": 3.56}, "N1": {"Vzz_1e21_V_per_m2": -7.24, "asymmetry": 0.27, "isotope": "14N", "quadrupole_coupling_size_MHz": 3.58, "highest_NQR_line_MHz": 2.92}, "N2": {"Vzz_1e21_V_per_m2": -10.2, "asymmetry": 0.71, "isotope": "14N", "quadrupole_coupling_size_MHz": 5.07, "highest_NQR_line_MHz": 4.7}, "H1": {"Vzz_1e21_V_per_m2": 2.7, "asymmetry": 0.09, "isotope": "2H", "quadrupole_coupling_size_MHz": 0.187, "highest_NQR_line_MHz": 0.144}, "H2": {"Vzz_1e21_V_per_m2": 2.79, "asymmetry": 0.07, "isotope": "2H", "quadrupole_coupling_size_MHz": 0.193, "highest_NQR_line_MHz": 0.148}, "H3": {"Vzz_1e21_V_per_m2": 2.61, "asymmetry": 0.07, "isotope": "2H", "quadrupole_coupling_size_MHz": 0.181, "highest_NQR_line_MHz": 0.139}, "H4": {"Vzz_1e21_V_per_m2": 2.88, "asymmetry": 0.05, "isotope": "2H", "quadrupole_coupling_size_MHz": 0.199, "highest_NQR_line_MHz": 0.152}, "H5": {"Vzz_1e21_V_per_m2": 2.86, "asymmetry": 0.05, "isotope": "2H", "quadrupole_coupling_size_MHz": 0.198, "highest_NQR_line_MHz": 0.151}, "H6": {"Vzz_1e21_V_per_m2": 2.71, "asymmetry": 0.23, "isotope": "2H", "quadrupole_coupling_size_MHz": 0.187, "highest_NQR_line_MHz": 0.151}, "I": {"Vzz_1e21_V_per_m2": 27.3, "asymmetry": 0.87, "isotope": "127I", "quadrupole_coupling_size_MHz": 454, "highest_NQR_line_MHz": 122}}}, "structure": {"cell": {"a": 13.459, "b": 3.984, "c": 14.987, "beta": 106.87}, "sites": [["Cu", "4e", 0.0394, 0.1622, 0.3066], ["C", "4e", 0.2058, 0.0234, 0.4795], ["C", "4e", 0.2634, 0.1929, 0.8704], ["C", "4e", 0.3049, 0.0167, 0.5429], ["C", "4e", 0.3183, 0.6561, 0.1309], ["C", "4e", 0.3646, 0.1897, 0.9288], ["C", "4e", 0.3861, 0.1641, 0.5159], ["O", "4e", 0.4043, 0.6143, 0.7657], ["N", "4e", 0.1851, 0.164, 0.3949], ["N", "4e", 0.4087, 0.7143, 0.1865], ["H", "4e", 0.1407, 0.5931, -0.0033], ["H", "4e", 0.2439, 0.0814, 0.8015], ["H", "4e", 0.2495, 0.7498, 0.1473], ["H", "4e", 0.4247, 0.0751, 0.9041], ["H", "4e", 0.4644, 0.1615, 0.5628], ["H", "4e", 0.474, 0.5067, 0.7892], ["I", "4e", 0.0594, 0.1624, 0.1396]], "relaxed_in": "r²SCAN+rVV10", "starting_structure": "a measured one from the Crystallography Open Database"}, "ground_state": {"method": "r²SCAN+rVV10", "program": "dft", "energy_above_hull_meV_per_atom": 316, "magnetic_order": "none"}, "notes_on_the_results": {"notes": ["By Löwdin's projections, Cu's d orbitals hold 9.85 electrons, and dxy + dx²−y² − (dxz + dyz)/2 − dz² is 0.00, with z along the axis of Vzz. These counts move charge from anions to cations, so they compare only between sites with like neighbours, and to about 0.03 electron. A positive imbalance makes Vzz more positive, but uneven p orbitals, which aren't counted, often outweigh it.", "Where the asymmetry is near 1, Vzz's sign and axis say little."]}, "run_times": {"this_property": ["r²SCAN+rVV10 single point with electric field gradients (68 atoms, 56 k-points): 40 s on 16 vCPUs (AMD EPYC).", "r²SCAN+rVV10 single point (68 atoms, 56 k-points): 67 s on 16 vCPUs (AMD EPYC).", "Together these used 29 vCPU-minutes."]}}